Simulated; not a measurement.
{"formula": "C6H16Br4CuN2", "space_group": "P-1", "property": "electric field gradients and quadrupole couplings", "method": {"name": "r²SCAN+rVV10", "program": "dft", "known_error": "In our tests on 74 crystals, none a known magnet or with a U, 83 quadrupole couplings lay typically 10% from the measured ones, but small ones can be far off, and in four salts with nearly degenerate d orbitals Fe's Mössbauer splittings were mostly 1.6 to 3 times too large."}, "notes": ["The gradients are for atoms at rest. Vzz is the tensor's principal value of largest size. A coupling is the size of eQVzz/h, for the isotope's tabulated quadrupole moment Q (Stone, IAEA, INDC(NDS)-0833, 2021). A site's number counts its element's sites in the structure's order.", "The gradients are those of the magnetic state, whose order, uneven filling of the orbitals or slight distortion can give a site a gradient or an asymmetry that the structure's symmetry forbids. Where it makes a site's atoms differ, the largest is given. An NQR line leaves out the hyperfine field of that order, which would split it.", "Our tests had no ²H, and no ¹⁴N in a molecule. Where water or a CH₃, NH₃ or NH₄ group turns, a measured coupling is an average, and can be far smaller.", "The remaining notes are on the crystal's structure and ground state.", "r²SCAN binds monovalent Cu in halides too weakly against divalent Cu and the metal, by 0.3 to 0.5 eV for each Cu atom in our tests against measurement. So it makes the real CuCl, CuBr and CuI unstable, and halides with less Cu too stable.", "Without a U, the gap in r²SCAN+rVV10 of a compound with moments on an open d shell can be several times too narrow.", "r²SCAN+rVV10 can choose the wrong magnetic order, or give one to a crystal that really has none."], "caution": "Some of these results are doubtful; see the notes after them.", "values": {"sites": {"N1": {"Vzz_1e21_V_per_m2": -1.91, "asymmetry": 0.88, "isotope": "14N", "quadrupole_coupling_size_MHz": 0.944, "highest_NQR_line_MHz": 0.916}, "N2": {"Vzz_1e21_V_per_m2": -1.94, "asymmetry": 0.88, "isotope": "14N", "quadrupole_coupling_size_MHz": 0.96, "highest_NQR_line_MHz": 0.932}, "H1": {"Vzz_1e21_V_per_m2": 2.7, "asymmetry": 0.05, "isotope": "2H", "quadrupole_coupling_size_MHz": 0.187, "highest_NQR_line_MHz": 0.142}, "H2": {"Vzz_1e21_V_per_m2": 2.6, "asymmetry": 0.03, "isotope": "2H", "quadrupole_coupling_size_MHz": 0.179, "highest_NQR_line_MHz": 0.136}, "H3": {"Vzz_1e21_V_per_m2": 2.56, "asymmetry": 0.05, "isotope": "2H", "quadrupole_coupling_size_MHz": 0.177, "highest_NQR_line_MHz": 0.135}, "H4": {"Vzz_1e21_V_per_m2": 2.76, "asymmetry": 0.05, "isotope": "2H", "quadrupole_coupling_size_MHz": 0.191, "highest_NQR_line_MHz": 0.145}, "H5": {"Vzz_1e21_V_per_m2": 2.74, "asymmetry": 0.04, "isotope": "2H", "quadrupole_coupling_size_MHz": 0.189, "highest_NQR_line_MHz": 0.144}, "H6": {"Vzz_1e21_V_per_m2": 2.57, "asymmetry": 0.05, "isotope": "2H", "quadrupole_coupling_size_MHz": 0.177, "highest_NQR_line_MHz": 0.135}, "H7": {"Vzz_1e21_V_per_m2": 2.6, "asymmetry": 0.08, "isotope": "2H", "quadrupole_coupling_size_MHz": 0.18, "highest_NQR_line_MHz": 0.138}, "H8": {"Vzz_1e21_V_per_m2": 2.61, "asymmetry": 0.07, "isotope": "2H", "quadrupole_coupling_size_MHz": 0.18, "highest_NQR_line_MHz": 0.138}, "H9": {"Vzz_1e21_V_per_m2": 2.75, "asymmetry": 0.05, "isotope": "2H", "quadrupole_coupling_size_MHz": 0.19, "highest_NQR_line_MHz": 0.145}, "H10": {"Vzz_1e21_V_per_m2": 2.75, "asymmetry": 0.04, "isotope": "2H", "quadrupole_coupling_size_MHz": 0.19, "highest_NQR_line_MHz": 0.145}, "H11": {"Vzz_1e21_V_per_m2": 2.68, "asymmetry": 0.04, "isotope": "2H", "quadrupole_coupling_size_MHz": 0.185, "highest_NQR_line_MHz": 0.141}, "H12": {"Vzz_1e21_V_per_m2": 2.75, "asymmetry": 0.04, "isotope": "2H", "quadrupole_coupling_size_MHz": 0.19, "highest_NQR_line_MHz": 0.145}, "H13": {"Vzz_1e21_V_per_m2": 2.74, "asymmetry": 0.04, "isotope": "2H", "quadrupole_coupling_size_MHz": 0.189, "highest_NQR_line_MHz": 0.144}, "H14": {"Vzz_1e21_V_per_m2": 2.61, "asymmetry": 0.07, "isotope": "2H", "quadrupole_coupling_size_MHz": 0.18, "highest_NQR_line_MHz": 0.138}, "H15": {"Vzz_1e21_V_per_m2": 2.61, "asymmetry": 0.08, "isotope": "2H", "quadrupole_coupling_size_MHz": 0.18, "highest_NQR_line_MHz": 0.139}, "H16": {"Vzz_1e21_V_per_m2": 2.6, "asymmetry": 0.04, "isotope": "2H", "quadrupole_coupling_size_MHz": 0.18, "highest_NQR_line_MHz": 0.136}, "Cu": {"Vzz_1e21_V_per_m2": -13.5, "asymmetry": 0.01, "Vzz_axis": "at 67° to its shortest bond (to Br)", "isotope": "63Cu", "quadrupole_coupling_size_MHz": 71.6, "highest_NQR_line_MHz": 35.8}, "C1": {"Vzz_1e21_V_per_m2": 3.76, "asymmetry": 0.28}, "C2": {"Vzz_1e21_V_per_m2": 3.8, "asymmetry": 0.34}, "C3": {"Vzz_1e21_V_per_m2": 1.41, "asymmetry": 0.24}, "C4": {"Vzz_1e21_V_per_m2": 1.4, "asymmetry": 0.2}, "C5": {"Vzz_1e21_V_per_m2": 3.76, "asymmetry": 0.28}, "C6": {"Vzz_1e21_V_per_m2": 3.77, "asymmetry": 0.34}, "Br1": {"Vzz_1e21_V_per_m2": 25.7, "asymmetry": 0.21, "isotope": "79Br", "quadrupole_coupling_size_MHz": 192, "highest_NQR_line_MHz": 96.5}, "Br2": {"Vzz_1e21_V_per_m2": 24.4, "asymmetry": 0.3, "isotope": "79Br", "quadrupole_coupling_size_MHz": 182, "highest_NQR_line_MHz": 92.6}, "Br3": {"Vzz_1e21_V_per_m2": 25.4, "asymmetry": 0.3, "isotope": "79Br", "quadrupole_coupling_size_MHz": 190, "highest_NQR_line_MHz": 96.4}, "Br4": {"Vzz_1e21_V_per_m2": 25.1, "asymmetry": 0.21, "isotope": "79Br", "quadrupole_coupling_size_MHz": 187, "highest_NQR_line_MHz": 94.2}}}, "structure": {"cell": {"a": 7.012, "b": 7.049, "c": 13.511, "alpha": 92.74, "beta": 98.13, "gamma": 90.11}, "sites": [["N", "2i", 0.0142, 0.4246, 0.0973], ["N", "2i", 0.4414, 0.0256, 0.5971], ["H", "2i", 0.0641, 0.3192, 0.1451], ["H", "2i", 0.0562, 0.4753, 0.8622], ["H", "2i", 0.048, 0.7752, 0.0219], ["H", "2i", 0.156, 0.2971, 0.5968], ["H", "2i", 0.1956, 0.3927, 0.4831], ["H", "2i", 0.2187, 0.0353, 0.4775], ["H", "2i", 0.2608, 0.3952, 0.0276], ["H", "2i", 0.2773, 0.5736, 0.1266], ["H", "2i", 0.261, 0.8576, 0.8991], ["H", "2i", 0.3686, 0.6309, 0.9056], ["H", "2i", 0.3442, -0.0056, 0.6453], ["H", "2i", 0.3809, 0.4038, 0.588], ["H", "2i", 0.4039, 0.7956, 0.0109], ["H", "2i", 0.3991, 0.2207, 0.3694], ["H", "2i", 0.4037, 0.7508, 0.5322], ["H", "2i", 0.4521, 0.8864, 0.3635], ["Cu", "2i", 0.0298, 0.9229, 0.2491], ["C", "2i", 0.1264, 0.6618, 0.9873], ["C", "2i", 0.1847, 0.5109, 0.0615], ["C", "2i", 0.2634, 0.3171, 0.5472], ["C", "2i", 0.3005, 0.741, 0.9479], ["C", "2i", 0.3379, 0.1288, 0.5107], ["C", "2i", 0.4754, 0.1575, 0.4356], ["Br", "2i", 0.095, 0.7982, 0.6785], ["Br", "2i", 0.2075, 0.6623, 0.322], ["Br", "2i", 0.263, 0.2379, 0.8175], ["Br", "2i", 0.2767, 0.064, 0.1721]], "relaxed_in": "r²SCAN+rVV10", "starting_structure": "a measured one from the Crystallography Open Database"}, "ground_state": {"method": "r²SCAN+rVV10", "program": "dft", "energy_above_hull_meV_per_atom": 77, "magnetic_order": "antiferromagnetic", "kind_of_order_is_decided_in_this_method": false}, "notes_on_the_results": {"notes": ["By Löwdin's projections, Cu's d orbitals hold 9.49 electrons, and dxy + dx²−y² − (dxz + dyz)/2 − dz² is −0.46, with z along the axis of Vzz. These counts move charge from anions to cations, so they compare only between sites with like neighbours, and to about 0.03 electron. A positive imbalance makes Vzz more positive, but uneven p orbitals, which aren't counted, often outweigh it.", "Where the asymmetry is near 1, Vzz's sign and axis say little.", "The remaining notes are on the crystal's structure and ground state.", "The magnetic order is undecided, since the lowest states are too close to rank with confidence."]}, "run_times": {"this_property": ["r²SCAN+rVV10 single point with electric field gradients (58 atoms, 64 k-points, spin-polarised): 2.5 min on 16 vCPUs (Intel Xeon).", "r²SCAN+rVV10 single point (58 atoms, 64 k-points, spin-polarised): 2.9 min on 16 vCPUs (AMD EPYC).", "Together these used 88 vCPU-minutes."]}}